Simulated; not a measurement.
{"formula": "HfNiCuSi2", "space_group": "I-4m2", "property": "electron–phonon coupling and superconductivity", "method": {"name": "Harmonic phonons and their coupling to the electrons by linear response in PBEsol, with spin–orbit coupling, and then the isotropic Eliashberg equations, with an assumed μ* of 0.13, the conventional value (arXiv:cond-mat/9604124), which we take at the phonons' root mean square energy", "program": "dft", "known_error": "In our tests on 11 heavy superconductors it gave 0.4 to 3.4 times the measured transition temperatures, and typically 0.8 times."}, "notes": ["The mesh of phonons stands for a supercell 11 Å wide. The electrons' smearing of 0.4 eV, with which the phonons were calculated, can hide a weak charge-density wave. For the sums over the Fermi surface, the phonons and their coupling were interpolated onto a much denser mesh.", "A transition temperature of zero means that none was found down to 0.1 K.", "It's in PBEsol since we don't run r²SCAN's linear response with spin–orbit coupling."], "caution": "Some of these results are doubtful; see the notes after them.", "structure": {"cell": {"a": 3.706, "c": 9.927}, "sites": [["Hf", "2a", 0, 0, 0], ["Ni", "2c", 0, 0.5, 0.25], ["Cu", "2d", 0, 0.5, 0.75], ["Si", "4e", 0, 0, 0.3848]], "relaxed_in": "r²SCAN", "starting_structure": "a guess, made by putting other elements into another crystal's structure, and relaxing or resizing it with learned potentials"}, "values": {"electron_phonon_coupling_lambda": 0.19, "lambda_by_the_element_that_moves": {"Hf": 0.06, "Ni": 0.04, "Cu": 0.04, "Si": 0.05}, "three_lowest_branches_share_of_lambda_percent": 35, "most_strongly_coupled_share_of_the_zone_that_gives_half_of_lambda_percent": 44, "superconducting_temperature_K": 0.0, "superconducting_temperature_at_other_mu_star_K": {"0.10": 0, "0.16": 0}, "superconducting_temperature_anisotropic_K": 0.0, "sommerfeld_coefficient_with_phonon_enhancement_mJ_per_K2_per_mol_of_formula_units": 3.7, "states_of_both_spins_at_fermi_level_per_eV_per_atom": 0.27, "plasma_energy_eV": 4.4, "root_mean_square_fermi_speed_1e6_m_per_s": 0.61, "coupling_weighted_logarithmic_mean_phonon_energy_meV": 20, "coupling_weighted_root_mean_square_phonon_energy_meV": 27, "lambda_times_mean_square_phonon_energy_meV2": 140, "phonon_energy_below_which_half_of_lambda_lies_meV": 17, "highest_phonon_energy_meV": 66}, "ground_state": {"method": "r²SCAN", "program": "dft", "energy_above_hull_meV_per_atom": 0, "magnetic_order": "none"}, "notes_on_the_results": {"notes": ["The values aren't for the structure given, but for the one to which it relaxes again in PBEsol without spin–orbit coupling, where its volume is 1.0% smaller.", "With an eighth of the points on the mesh for the Fermi surface, λ comes out 1% higher. The full mesh's density of states is within 3% of the converged one. The phonons' own mesh wasn't refined. The phonons were calculated directly at none of the wavevectors that would double the primitive cell, so an instability there could be missed."]}, "run_times": {"this_property": ["PBEsol single point, 2 runs (5 atoms): 5 s (147 k-points) and 13 s (1,600 k-points) on 4 vCPUs (Intel Xeon).", "PBEsol relaxation (5 atoms, 576 k-points, 5 steps): 13 s on 4 vCPUs (Intel Xeon).", "PBEsol+SOC DFPT electron–phonon coupling with its ground state, Boltzmann resistivity and Eliashberg equations (5 atoms, 9×9×9 k-mesh, 3×3×3 q-mesh, 22×22×22 fine k- and q-mesh): 68 min on 60 vCPUs (Intel Xeon).", "Together these used 69 vCPU-hours."]}}